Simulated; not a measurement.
{"series": "A surface atom hands back one end group and leaves with two (the surface: Si(111), with one H on each top Si atom; the site: 1; the atom's end groups: HF₂; the atom's bonds to the solid: 1; the added atom: Si)", "what_changes": "the group that moves", "about": "These values are gathered from the members' own records, and the series may have further members that aren't given here. A pair of members is compared in the methods that have both. The methods disagree on it if two put it in opposite orders, each by more than any stated margin, and it's otherwise too close to tell if one is within that margin. Signs are counted likewise. A percentage is null where the mean size is within the margin. Agreement between methods doesn't show that they're right.", "quantities": [{"quantity": "the largest rise on the whole way from the reactants to the products, any desorption included, in eV", "methods_and_checks": ["Plane-wave PAW DFT on slabs in the DFT code, with no zero-point terms. A learned potential proposed the structures, r²SCAN+rVV10 converged them, and any other method is a single point on those. Against seven measured activation energies of eliminations from silanes, halodisilanes and germanes in the gas, r²SCAN+rVV10 with zero-point terms was off by 0.18 eV on average (8%), and missed our mark on the changes between like reactions (0.28 eV off, or about 100% of their mean size). On those molecules ωB97M-V (7%) and CCSD(T) (5%) met our marks. Taking SiF₂, SiCl₂, GeCl₂ or GeBr₂ out of a whole dimer on a perfect (100) terrace needed about twice the energy that their measured desorption temperatures imply (2.1 eV or 93% more, for an assumed prefactor of 10¹⁴ per second), which missed our mark, so a real face probably loses them by another route. RPBE has no dispersion term, so can put a state that dispersion binds, as it does a large adsorbed molecule, far too high. The methods' agreement is therefore also counted without it. A value “on a cluster” is a hybrid's on the slab, corrected to the named method on a cluster that is cut from it, and so isn't independent of that hybrid's."], "members": [{"member": "F", "note": "Its own record lists a doubt.", "r²SCAN+rVV10": 2.95, "CCSD(T) on a cluster": 2.75, "HSE06-D3(BJ)": 2.98, "rev-vdW-DF2": 2.6, "RPBE": 2.31, "ωB97M-V": 2.62}, {"member": "H", "r²SCAN+rVV10": 2.27, "CCSD(T) on a cluster": 2.45, "HSE06-D3(BJ)": 2.31, "rev-vdW-DF2": 2.13, "RPBE": 2.17, "ωB97M-V": 2.36}], "agreement": {"margin": 0.03, "all methods but CCSD(T) on a cluster and RPBE": {"on_each_member's_sign": {"agree": 2, "disagree": 0}, "on_each_pair's_order": {"agree": 1, "disagree": 0}}, "all methods": {"on_each_member's_sign": {"agree": 2, "disagree": 0}, "on_each_pair's_order": {"agree": 1, "disagree": 0}}, "HSE06-D3(BJ) against r²SCAN+rVV10": {"on_each_member's_sign": {"agree": 2, "disagree": 0}, "on_each_pair's_order": {"agree": 1, "disagree": 0}, "mean_difference": 0.035, "mean_absolute_difference_as_percent_of_the_mean_size": 1.3, "mean_absolute_difference_in_changes_between_members_as_percent_of_their_mean_size": 1.5}, "rev-vdW-DF2 against r²SCAN+rVV10": {"on_each_member's_sign": {"agree": 2, "disagree": 0}, "on_each_pair's_order": {"agree": 1, "disagree": 0}, "mean_difference": -0.245, "mean_absolute_difference_as_percent_of_the_mean_size": 9.4, "mean_absolute_difference_in_changes_between_members_as_percent_of_their_mean_size": 30.9}, "ωB97M-V against r²SCAN+rVV10": {"on_each_member's_sign": {"agree": 2, "disagree": 0}, "on_each_pair's_order": {"agree": 1, "disagree": 0}, "mean_difference": -0.12, "mean_absolute_difference_as_percent_of_the_mean_size": 8.0, "mean_absolute_difference_in_changes_between_members_as_percent_of_their_mean_size": 61.8}, "CCSD(T) on a cluster against r²SCAN+rVV10": {"on_each_member's_sign": {"agree": 2, "disagree": 0}, "on_each_pair's_order": {"agree": 1, "disagree": 0}, "mean_difference": -0.01, "mean_absolute_difference_as_percent_of_the_mean_size": 7.3, "mean_absolute_difference_in_changes_between_members_as_percent_of_their_mean_size": 55.9}, "RPBE against r²SCAN+rVV10": {"on_each_member's_sign": {"agree": 2, "disagree": 0}, "on_each_pair's_order": {"agree": 1, "disagree": 0}, "mean_difference": -0.37, "mean_absolute_difference_as_percent_of_the_mean_size": 14.2, "mean_absolute_difference_in_changes_between_members_as_percent_of_their_mean_size": 79.4}}}, {"quantity": "the reaction energy, in eV", "methods_and_checks": ["Plane-wave PAW DFT on slabs in the DFT code, with no zero-point terms. A learned potential proposed the structures, r²SCAN+rVV10 converged them, and any other method is a single point on those. Against seven measured activation energies of eliminations from silanes, halodisilanes and germanes in the gas, r²SCAN+rVV10 with zero-point terms was off by 0.18 eV on average (8%), and missed our mark on the changes between like reactions (0.28 eV off, or about 100% of their mean size). On those molecules ωB97M-V (7%) and CCSD(T) (5%) met our marks. Taking SiF₂, SiCl₂, GeCl₂ or GeBr₂ out of a whole dimer on a perfect (100) terrace needed about twice the energy that their measured desorption temperatures imply (2.1 eV or 93% more, for an assumed prefactor of 10¹⁴ per second), which missed our mark, so a real face probably loses them by another route. RPBE has no dispersion term, so can put a state that dispersion binds, as it does a large adsorbed molecule, far too high. The methods' agreement is therefore also counted without it. A value “on a cluster” is a hybrid's on the slab, corrected to the named method on a cluster that is cut from it, and so isn't independent of that hybrid's."], "members": [{"member": "F", "note": "Its own record lists a doubt.", "r²SCAN+rVV10": 2.95, "CCSD(T) on a cluster": 2.75, "HSE06-D3(BJ)": 2.98, "rev-vdW-DF2": 2.6, "RPBE": 2.25, "ωB97M-V": 2.62}, {"member": "H", "r²SCAN+rVV10": 1.85, "CCSD(T) on a cluster": 1.64, "HSE06-D3(BJ)": 1.88, "rev-vdW-DF2": 1.52, "RPBE": 1.17, "ωB97M-V": 1.49}], "agreement": {"margin": 0.03, "all methods but CCSD(T) on a cluster and RPBE": {"on_each_member's_sign": {"agree": 2, "disagree": 0}, "on_each_pair's_order": {"agree": 1, "disagree": 0}}, "all methods": {"on_each_member's_sign": {"agree": 2, "disagree": 0}, "on_each_pair's_order": {"agree": 1, "disagree": 0}}, "HSE06-D3(BJ) against r²SCAN+rVV10": {"on_each_member's_sign": {"agree": 2, "disagree": 0}, "on_each_pair's_order": {"agree": 1, "disagree": 0}, "mean_difference": 0.03, "mean_absolute_difference_as_percent_of_the_mean_size": 1.2, "mean_absolute_difference_in_changes_between_members_as_percent_of_their_mean_size": 0.0}, "rev-vdW-DF2 against r²SCAN+rVV10": {"on_each_member's_sign": {"agree": 2, "disagree": 0}, "on_each_pair's_order": {"agree": 1, "disagree": 0}, "mean_difference": -0.34, "mean_absolute_difference_as_percent_of_the_mean_size": 14.2, "mean_absolute_difference_in_changes_between_members_as_percent_of_their_mean_size": 1.8}, "ωB97M-V against r²SCAN+rVV10": {"on_each_member's_sign": {"agree": 2, "disagree": 0}, "on_each_pair's_order": {"agree": 1, "disagree": 0}, "mean_difference": -0.345, "mean_absolute_difference_as_percent_of_the_mean_size": 14.4, "mean_absolute_difference_in_changes_between_members_as_percent_of_their_mean_size": 2.7}, "CCSD(T) on a cluster against r²SCAN+rVV10": {"on_each_member's_sign": {"agree": 2, "disagree": 0}, "on_each_pair's_order": {"agree": 1, "disagree": 0}, "mean_difference": -0.205, "mean_absolute_difference_as_percent_of_the_mean_size": 8.5, "mean_absolute_difference_in_changes_between_members_as_percent_of_their_mean_size": 0.9}, "RPBE against r²SCAN+rVV10": {"on_each_member's_sign": {"agree": 2, "disagree": 0}, "on_each_pair's_order": {"agree": 1, "disagree": 0}, "mean_difference": -0.69, "mean_absolute_difference_as_percent_of_the_mean_size": 28.8, "mean_absolute_difference_in_changes_between_members_as_percent_of_their_mean_size": 1.8}}}]}